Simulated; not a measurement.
{"formula": "Ba3Si2B6O16", "space_group": "P-1", "property": "point defect", "of": {"defect": "Be on B's site", "site": ["B", "2i", 0.3167, 0.7597, 0.296]}, "method": {"name": "r²SCAN supercell at one k-point, searched from several starting structures in PBEsol, corrected for its size, and set against HSE06's band edges", "program": "VASP 6.6.1, with our DFT code for the band edges and the permittivity, and pydefect 0.10.1 for the correction", "known_error": "Twenty-four acceptors' levels were 0.26 eV from measured ones on average, and mostly too deep; formation energies were 0.5 eV off for Schottky and Frenkel pairs, nearly all in halides, and a like calculation of neutral oxygen vacancies was 0.8 eV off."}, "notes": ["The remaining notes are on the crystal's structure and ground state.", "The gap in r²SCAN is typically 20 to 30% too narrow, by our tests."], "caution": "Some of these results are doubtful; see the notes after them.", "structure": {"cell": {"a": 5.032, "b": 7.572, "c": 8.547, "alpha": 77.17, "beta": 77.73, "gamma": 87.36}, "sites": [["Ba", "1a", 0, 0, 0], ["Ba", "2i", 0.1211, 0.5798, 0.7341], ["Si", "2i", 0.2589, 0.1738, 0.5595], ["B", "2i", 0.3167, 0.7597, 0.296], ["B", "2i", 0.469, 0.3047, 0.9755], ["B", "2i", 0.4787, 0.0916, 0.253], ["O", "2i", 0.0287, 0.7267, 0.3888], ["O", "2i", 0.2003, 0.3242, 0.9943], ["O", "2i", 0.2786, 0.972, 0.6724], ["O", "2i", 0.2847, 0.1783, 0.3665], ["O", "2i", 0.3551, 0.6391, 0.1784], ["O", "2i", 0.3655, 0.9451, 0.2048], ["O", "2i", 0.4041, 0.7715, 0.8954], ["O", "2i", 0.4987, 0.7057, 0.4147]], "relaxed_in": "r²SCAN", "starting_structure": "a measured one from the Crystallography Open Database"}, "values": {"host_band_gap_eV": 7.37, "stable_charges": [0, -1], "transition_levels": [{"charges": "0/-1", "above_valence_band_eV": 1.2, "below_conduction_band_eV": 6.17}], "formation_energy_with_fermi_level_at_valence_band_top_eV": {"+1": 1.7, "0": 1.6, "-1": 2.81}, "formation_energy_with_fermi_level_in_mid_gap_eV": -0.88, "growth_for_these_energies": {"favours_the_defect": "most", "chemical_potentials_from_elements_at_0_K_eV": {"Be": -4.97, "B": -5.18}, "in_equilibrium_with": ["O₂ gas at 1000 K and 1 bar", "solid BaSiO₃ from the Materials Project", "solid BaBe₂(BO₃)₂ from the Materials Project", "solid BaBe₂Si₂O₇ from the Materials Project"]}, "unpaired_electrons": {"0": 1, "-1": 0}, "capture_of_a_carrier": {"charge_before": 0, "captures": "electron", "zero_phonon_line_eV": 6.17, "relaxation_energy_eV": 1.1, "mean_phonon_energy_meV": 92, "huang_rhys_factor": 12.1, "classical_barrier_to_nonradiative_capture_eV": 5.82, "emission_peak_if_radiative_eV": 5.07, "emission_width_at_300_K_eV": 0.77}}, "ground_state": {"method": "r²SCAN", "program": "our DFT code", "energy_above_hull_meV_per_atom": 0, "magnetic_order": "none"}, "notes_on_the_results": {"notes": ["Charges from +1 to −1 were calculated, in a supercell of 108 atoms whose images lie 10.6 Å apart. There, at one mean-value k-point, away from Γ, VASP relaxed eleven defect structures with PBEsol, and then, with r²SCAN, the best at each charge that the defect held. A relaxation stops, often at its first step in the second functional, once it is predicted to gain under 4 meV more in the first or 8 meV in the second, and that gain is counted. One that runs out of steps may have up to 50 meV left. The size correction (after Kumagai and Oba) uses a static permittivity of 7.6 to 8.7 by axis. Of three sites it is on the one that is lowest at a charge of −1, by 0.19 and 1.10 eV in PBEsol. Its other charges were started only there, and on another site its levels may differ.", "Aligned by the mean electrostatic potential, HSE06's valence-band top lies 0.88 eV below r²SCAN's, and its conduction-band bottom 0.29 eV above r²SCAN's, whose gap is 6.21 eV with the supercell's settings. Unless it is said below, a deep level stays put while those edges move, so its depth changes by that edge's shift.", "No positive state was found to be stable in the gap (though the crossing (+1/0) lies only 0.09 eV inside the valence band).", "At a charge of −1, it has 4 O at 1.60 to 1.64 Å, where B had 4 O at 1.45 to 1.50 Å. At a charge of 0, with one unpaired electron and 79% of the atoms' spin on two O, it has 4 O at 1.57 to 1.72 Å, where B had 4 O at 1.45 to 1.50 Å.", "At a charge of +1 it or the atoms near it can rearrange, but the best such structure that was found misses being stable by 0.09 eV where it comes nearest: it has 4 O at 1.52 to 1.70 Å, where B had 4 O at 1.45 to 1.50 Å, and lies 0.4 Å off the site, and one O atom has moved 0.8 Å off its site, and two O have formed a bond of 1.54 Å.", "At a charge of 0 the defect can capture an electron from the conduction-band bottom, which frees 6.17 eV. The atoms then move, by 3.0 amu^½ Å in mass-weighted distance, and give 1.10 eV to phonons, so the emission peaks at 5.07 eV. Of that relaxation, 0.38 eV is the correction for the cell's size, mostly for the ions' polarisation beyond it. The motion and its forces are only those within the cell. By the forces that set off that motion, the phonons' mean energy is 92 meV, and so the Huang–Rhys factor is 12. That makes the band 0.75 eV wide at half its height in the cold, and 0.77 eV at 300 K. The two states' parabolas cross 5.8 eV up, which is the classical barrier to capture without light. Any error in HSE06's gap passes into these energies. Stiff modes rule the phonons' mean energy, so the Huang–Rhys factor is a lower bound. The electron is taken from its band's edge, though by this method it first traps itself in this crystal, by perhaps 1.58 eV, which would lower the zero-phonon line by as much. In our tests in GaN, this method's emission peaks were 0.15 to 0.9 eV too low.", "O₂ is taken as no richer than at 1000 K and 1 bar, and all else is at 0 K. With the Fermi level less than 4.57 eV below the conduction-band bottom its energy is below zero, so it would form until it had pushed the Fermi level back.", "Only the nearest neighbours are listed, so longer bonds may be left out. HSE06 often makes so wide a gap too narrow, by a few tenths of an eV or, in the widest, by over 2 eV, so levels may lie further from one edge or both than is given, and one just inside the true gap may be missed. The edges' error also passes into the formation energies of charged states, and of those with a shallow or localised carrier."]}, "run_times": {"this_property": ["Our DFT code, r²SCAN single point (27 atoms, 36 k-points): 5 s on 16 vCPUs (AMD EPYC).", "Our DFT code, HSE06 single point with band energies (27 atoms, 24 k-points, bands at 3 k-points): 3.8 min on 16 vCPUs (Intel Xeon).", "Our DFT code, r²SCAN single point with band energies (27 atoms, 72 k-points, bands at 4 k-points): 12 s on 16 vCPUs (Intel Xeon).", "Our DFT code, r²SCAN DFPT Γ-point phonons, permittivity and Born charges with their ground state (27 atoms, 36 k-points, further k-points of its own for the field's response): 5 s on one H100 GPU.", "pydefect, finite-size charge corrections, 12 runs: 2 to 3 s each on 4 vCPUs, summing to 27 s.", "Its runs, timed or not, include those on the perfect crystal, and any on an element, but not those behind its hull of competing phases."]}}